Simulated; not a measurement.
{"formula": "K3HoV2O8", "space_group": "P-3m1", "property": "large polarons", "method": {"name": "r²SCAN, by Fröhlich's model and Feynman's solution of it, from the band masses, the Born charges and the vibrations at Γ", "program": "our DFT code", "known_error": "In our tests on six simple semiconductors and halides, the electrons' coupling lay within 20% of the value that follows from measurements in five (listed by Devreese, arXiv:cond-mat/0004497) and was half of it in CuCl (whose measured phonon we took from memory), and holes, edges of d or f bands and compounds of Pb, Bi or Po weren't tested; none of those tests used our PAW files with 4f in the core."}, "notes": ["With 4f held in the core, the band edges are those of the other electrons, and the real crystal may have a 4f level between them.", "Masses are in electron masses, at the polar phonons' energy from each band edge, and α is the Fröhlich coupling. The model leaves out short-range forces, which can trap a carrier whatever its α.", "The remaining notes are on the crystal's structure and ground state.", "Ho is calculated as trivalent, with its 4f electrons held in the core, so their moment and levels are left out. Its PAW file is pslibrary's, regenerated with an added f projector that was set by agreement with VASP.", "The gap in r²SCAN is usually too narrow, but the 4f levels that are left out, above all Pr's and Tb's, can really lie inside a wide gap, and make the real one narrower still."], "caution": "Some of these results are doubtful; see the notes after them.", "values": {"electron_frohlich_coupling": null, "electron_polaron_binding_meV": null, "electron_polaron_mass_m_e": null, "hole_frohlich_coupling": null, "hole_polaron_binding_meV": null, "hole_polaron_mass_m_e": null, "mean_longitudinal_polar_phonon_meV": null}, "structure": {"cell": {"a": 5.902, "c": 7.51}, "sites": [["K", "1a", 0, 0, 0], ["K", "2d", "1/3", "2/3", 0.3182], ["Ho", "1b", 0, 0, 0.5], ["V", "2d", "1/3", "2/3", 0.7599], ["O", "2d", "1/3", "2/3", 0.9789], ["O", "6i", 0.1746, 0.8254, 0.6779]], "relaxed_in": "r²SCAN", "starting_structure": "a calculated one from the Open Quantum Materials Database"}, "ground_state": {"method": "r²SCAN", "program": "our DFT code", "energy_above_hull_meV_per_atom": 0, "magnetic_order_without_4f_moments": "none"}, "notes_on_the_results": {"notes": ["A polar vibration is so soft that the coupling depends on small errors in the forces. The lowest polar one lies at 29 cm⁻¹, and its kinetic energy is 74% K and 22% O. Adding (2.5 meV)² to the square of each vibration's energy changes the coupling by more than our limit of 8%.", "ε∞ is 3.17 and ε₀ is too large to be sure of, and 1/ε∞ − 1/ε₀, as a mean over directions, is 0.246. The longitudinal polar modes that screen most lie between 5 and 120 meV. One mean stands for them only roughly. Of all this, only ε∞ counts as a value.", "Electrons, at Γ: the conductivity mass is 1.6, and α uses ⟨√m⟩² = 1.6, over 2 bands. Summed over the polar modes, α is 6.97, and with a mean phonon of 35 meV the length √(ħ/2mω) is 8.3 Å. The polaron is bound by 283 meV, and its mass is 31. The bands' mixing, which is left out, would make the polaron heavier. The polaron's binding and mass are unsure, since so strongly coupled a carrier may well trap itself and hop, which a large polaron's model doesn't describe. None of these numbers for the electrons counts as a value, since they rest on that soft vibration.", "Holes, at M: the conductivity mass is 2.9, and α uses ⟨√m⟩² = 3.4. Summed over the polar modes, α is 10.29, and with a mean phonon of 35 meV the length √(ħ/2mω) is 5.7 Å. The polaron is bound by 492 meV, and its mass is 1000. With the band's anisotropy, the coupling is taken to add to the polaron's mass as α = 12.68 would in a round band. By direction and band, the masses run from about 1.8 to 14 or more, so one mass stands for them only roughly. The polaron's binding and mass are unsure, since so strongly coupled a carrier may well trap itself and hop, which a large polaron's model doesn't describe. None of these numbers for the holes counts as a value, since they rest on that soft vibration."]}, "run_times": {"this_property": ["Our DFT code, r²SCAN DFPT Γ-point phonons, permittivity and Born charges with their ground state (14 atoms, 48 k-points): 3.4 min on 16 vCPUs (AMD EPYC).", "Our DFT code, r²SCAN single point with band energies (14 atoms, 48 k-points, bands at 56 k-points): 18 s on 4 vCPUs (AMD EPYC).", "Our DFT code, r²SCAN single point with band energies (14 atoms, 48 k-points, bands at 98 k-points): 11 s on 16 vCPUs (AMD EPYC).", "Together these used 59 vCPU-minutes."]}}